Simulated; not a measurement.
{"step": "Ru(cymene)(chd)* → Ru(chd)* + cymene*", "covered_by": "NH*, 10 in the cell, or 5.9 a nm²", "abbreviations": {"cymene": "p-cymene, C10H14", "chd": "1,3-cyclohexadiene, C6H8"}, "face": "Ru(10-15)", "about": "Part of a network of reactions for the thermal atomic layer deposition of Ru on itself. The slab was cut from the crystal at rev-vdW-DF2's lattice (a = 2.711, c = 4.276 Å), and is 7.2 Å thick, with its lowest 50% of atoms held. It has narrow (0001) terraces, between steps of both close-packed sorts. In rev-vdW-DF2's tests of this slab with Cl, CO and an adatom, a finer k-mesh than the energies' moved an energy of adsorption by up to 0.01 eV (0.6%), a wider cell (where the site was the same) by 0.01 eV (0.6%), and more held layers by 0.13 eV (7.0%), where the percentages are of those energies' mean size.", "method": "Plane-wave PAW DFT in our DFT code. rev-vdW-DF2 made the structures and vibrations, from starts that learned potentials proposed, and r²SCAN+rVV10, optB88-vdW and RPBE are single points on those structures. optB88-vdW is close kin to rev-vdW-DF2, so their agreement shows little. RPBE has no dispersion, so it binds large fragments too weakly, to the slab and to each other. A star marks what is adsorbed. Energies are electronic, with no zero-point energy unless they say so. PET-MAD ran with D3 dispersion. The slab is Ru100, with its lowest 50 atoms held, in a cell of 1.69 nm² by 25 Å, with a dipole correction. Its k-mesh is 2×2 shifted for structures and 2×2 shifted for energies, which are extrapolated from a Gaussian smearing of 0.2 eV. Each energy had a search for lower electronic states. rev-vdW-DF2's also tested for a magnet, and the other methods have spin only where it found one. In a bond or a structure the slab's atoms are marked (s) and the layer's (l), and z is from the slab's highest atom under the layer alone. Atoms count as bonded within 1.22 times the sum of their covalent radii plus 0.1 Å, and hollows of different stacking aren't told apart. Wavenumbers are with the slab held still, so by the reduced mass the stretch of a bond to one of its atoms is too low, by up to about half where that atom is much the lighter. The layer is held still too, so the stretch of a heavy atom's bond to one of its light atoms can be several times too low. The layer's copies are spectators, and whatever the equation names is added to them. Every structure has that same count, which stay whole on the slab but are arranged anew, and its energy is taken against the layer alone, as its own search arranged it, which needn't be the lowest way. What is added can squeeze the spectators into the rest of a small cell, which can cost more than on a wide face at this coverage. Only a metal atom that is added, bare or in a complex, may bond to spectators, and not if one of its ligands is their like. Any other bond to one counts as another species, and so as another step. Whether such a layer would form, or last at a process's temperature, isn't tested here. Each reactant and product is at its lowest found, in a cell of its own with the whole layer. But Ru(cymene)(chd)* was sought by landing the free molecule, so a lower form may lie behind a barrier. A path may pass through such a form, and the values still count from the given one.", "the_layer_alone_in_rev-vdW-DF2": {"copies_by_their_bonds": {"N to 3 Ru": 8, "N to 4 Ru": 2}}, "search": "The learned potential PET-MAD began 32 scans, tried tops in 64 further arrangements of the spectators, and refined the lowest. A further search put DFT's top on the clean face among the spectators. Another search began from a low pose of Ru(cymene)(chd)* that DFT had relaxed. DFT tried only the lowest few paths, and a lower one may exist. Moves between sites, of the spectators too, are taken to be faster than the step.", "known_errors": ["Against 15 barriers of small molecules on Ru, Rh, Ir and NiAl, derived from measurements (three are those of functionals that match molecular beams, one of them RPBE), the mean absolute error was 0.41 eV (46% of the mean size) in rev-vdW-DF2, 0.50 (55%) in r²SCAN+rVV10, 0.35 (39%) in optB88-vdW and 0.16 (18%) in RPBE. On average rev-vdW-DF2 put the 7 from the gas 0.56 eV (77%) too low, the 5 splittings on the surface 0.29 eV (31%) too low and the 3 recombinations 0.28 eV (22%) too high. In rev-vdW-DF2, 29 differences between them of over 0.2 eV (0.87 on average) were 58% off, and 86% had the right sign. So rev-vdW-DF2 missed our pass mark (0.2 eV and 25%, with differences under 50% off and 85% right in sign). RPBE met it. Trends between faces are barely tested. No measured case had a halogen, a precursor or a large ligand, or was on Mo or a silicide.", "In all 26 whole reactions that were checked against tabulated enthalpies (of metal halides, carbonyls and RuO₄), all four methods put the way from the gaseous precursor to the film too far uphill, by a mean 1.6 to 1.9 eV a molecule (47% to 57% of the mean size). Their spread doesn't show this error, and how it's shared among the steps is unknown.", "That check is of clean faces. Among spectators only two values were checked, water's binding among O on Ru and CO's barrier to burning among O on Rh (with 0.44 of a layer, against the measured 0.5), and the mean absolute error was 0.18 eV (20% of the mean size) in rev-vdW-DF2, 0.33 (37%) in r²SCAN+rVV10, 0.18 (21%) in optB88-vdW and 0.27 (30%) in RPBE. These are too few for a pass.", "A lower arrangement may exist. A fragment that is no step's reactant has seldom had such a start.", "Of 161 random states and tops on covered faces, a search twice as long from another seed found one lower by over 0.1 eV for 29 (18%), by 1.12 eV at most, and only a higher one for 25. It found one for 1 of the 2 that had none.", "In 14 random cases with no spin in the narrower cells, VASP's r²SCAN+rVV10 gave the saddles' heights over their two ends within 0.008 eV of this program's on average (1.0% of their mean size), and 0.04 eV at worst."], "outcome": "The top is a saddle that was converged on DFT's forces, with a negative curvature along its mode. DFT relaxations from its two sides gave the structures before and after it. Those could stop at 0.05 eV/Å, so either may be a shelf and no true minimum. The Ru–C distance is already 2.82 Å in the minimum before this saddle, which is past what counts as a bond. DFT also followed that first stretch, and its top lies 0.28 eV lower in rev-vdW-DF2.", "top_above_the_reactants_eV": {"covered": {"r²SCAN+rVV10": 1.24, "optB88-vdW": 1.05, "RPBE": 0.74}, "clean": {"r²SCAN+rVV10": 0.67, "optB88-vdW": 0.67, "RPBE": 0.78}}, "top_above_the_free_molecule_eV": {"covered": {"r²SCAN+rVV10": -1.68, "optB88-vdW": -1.26, "RPBE": 2.56, "signs": "differ, but only by RPBE's"}, "clean": {"rev-vdW-DF2": -5.01, "r²SCAN+rVV10": -5.73, "optB88-vdW": -4.84, "RPBE": -1.27}}, "rise_of_the_top_from_the_clean_face_eV": {"r²SCAN+rVV10": 4.05, "optB88-vdW": 3.58, "RPBE": 3.84, "signs": "agree"}, "entrance": "PET-MAD pressed the molecule through the layer onto the slab and lifted it off in several ways, and DFT relaxed only the highest point of the lowest one or two, with the height of its centre held and springs that keep its bonds from stretching far, which can raise it. A point whose layer then moved by over 0.8 Å is passed over, so the easiest way in may be lower. It lay 3.8 Å from the slab, and at -0.34 eV against the free molecule in rev-vdW-DF2. So no clear barrier over the gas was seen, but the potential may hide one further in.", "rates": {"about": "By transition-state theory, at kT/h over the highest in free energy of the top and the two sides, with no tunnelling, diffusion or count of equivalent paths. Where two fragments meet, a constant is per site, and is to be multiplied by both coverages. The adsorbate's atoms vibrate harmonically on a rigid slab, with imaginary modes and those under 50 cm⁻¹ raised to that, which understates the entropy of what is loosely bound. They leave out the layer's own vibrations and the entropy of its arrangements. The products apart have no energy here, so no rise to them is counted.", "°C": [200, 300, 400], "forward": {"rev-vdW-DF2_zero_point_change_to_the_top_eV": 0.0, "rev-vdW-DF2_prefactor_over_the_top_at_300_°C_per_s": "1.1e+13", "log10_rate_constant_per_s": {"rev-vdW-DF2": [0.6, 2.8, 4.3], "r²SCAN+rVV10": [-0.2, 2.1, 3.8], "optB88-vdW": [1.8, 3.8, 5.2], "RPBE": [5.0, 6.5, 7.5], "range": [5.2, 4.4, 3.7], "range_without_RPBE": [2.0, 1.7, 1.4]}}, "from_the_gas": {"about": "Of an ideal gas that is trapped at every collision, and then either leaves or takes this step, on 15 sites a nm². It assumes a free way to where the path begins, which may be a ready hole in the layer, so the real chance may be orders of magnitude lower.", "collisions_per_site_and_s_at_10_Pa": [4500.0, 4100.0, 3800.0], "log10_chance_per_collision_if_the_way_in_is_free": {"rev-vdW-DF2": [0.0, 0.0, 0.0], "r²SCAN+rVV10": [0.0, 0.0, 0.0], "optB88-vdW": [0.0, 0.0, 0.0], "RPBE": [-33.7, -29.0, -25.7], "range": [33.7, 29.0, 25.7], "range_without_RPBE": [0.0, 0.0, 0.0]}}}, "in_rev-vdW-DF2": {"apart": {"Ru(cymene)(chd)*": "Ru to 5 Ru; C to 1 Ru (×8); C to 2 Ru"}, "along_the_path": {"before": {"eV_against_the_top_on_the_structures_mesh": -0.32, "parting_Ru1–C22_Å": 2.82, "bonded": "Ru to 4 Ru; C to 1 Ru (×5); C to 2 Ru; Ru to a spectator's N"}, "top": {"eV_against_the_top_on_the_structures_mesh": 0.0, "parting_Ru1–C22_Å": 3.15, "bonded": "Ru to 3 Ru; C to 1 Ru (×7); C to 2 Ru; H to 1 Ru"}, "after": {"eV_against_the_top_on_the_structures_mesh": -0.21, "parting_Ru1–C22_Å": 3.62, "bonded": "Ru to 4 Ru; C to 1 Ru (×7); C to 2 Ru; H to 1 Ru"}}, "at_the_top": {"bonds_to_the_slab_Å": {"Ru1–Ru(s)": [2.42, 2.67, 2.73], "C6–Ru(s)": [2.4], "C7–Ru(s)": [2.25], "C9–Ru(s)": [2.29], "C11–Ru(s)": [2.18], "C22–Ru(s)": [2.53], "C24–Ru(s)": [2.16], "C28–Ru(s)": [2.19, 2.42], "H29–Ru(s)": [2.0], "C30–Ru(s)": [2.16]}, "own_bonds_Å": {"C2–C6": 1.5, "C6–C7": 1.46, "C7–C9": 1.46, "C9–C11": 1.43, "C11–C12": 1.52, "C12–C14": 1.53, "C12–C18": 1.54, "C11–C22": 1.43, "C6–C24": 1.43, "C22–C24": 1.44, "Ru1–C26": 2.14, "C26–C28": 1.48, "C28–H29": 1.14, "C28–C30": 1.45, "C30–C32": 1.51, "C32–C35": 1.54, "Ru1–C38": 2.14, "C26–C38": 1.44, "C35–C38": 1.52}, "bader_charge_e": -0.65, "bader_charges_e": {"Ru1": 0.25, "C2": 0.01, "C6": -0.06, "C7": -0.12, "C9": -0.11, "C11": -0.09, "C12": 0.08, "C14": 0.0, "C18": 0.02, "C22": -0.12, "C24": -0.11, "C26": -0.1, "C28": -0.18, "C30": -0.13, "C32": 0.06, "C35": 0.04, "C38": -0.14}, "work_function_eV": {"the_layer_alone": 3.76, "with_it": 3.52}, "wavenumbers_cm-1": "48i 65 72 75 80 93 102 110 115 146 167 181 194 207 215 236 238 242 268 276 280 325 345 348 372 385 402 427 467 501 506 516 546 548 571 645 668 688 746 755 779 792 793 805 836 841 856 864 875 889 904 938 941 950 965 983 987 1013 1022 1036 1061 1091 1097 1099 1119 1131 1147 1165 1176 1190 1234 1251 1266 1278 1279 1305 1306 1321 1334 1341 1344 1347 1363 1382 1393 1406 1415 1422 1424 1428 1433 1437 1445 1449 1457 2493 2846 2858 2891 2912 2919 2929 2937 2947 2953 2962 2972 2974 2979 2984 2992 2997 3004 3009 3012 3021 3075", "to_the_nearest_spectators_Å": ["H3–H(l) 2.03", "H4–H(l) 2.34", "H17–H(l) 2.37"]}}, "notes": ["In RPBE the reactant lies above the free molecule at this structure, so barriers and rates from that state mean little there."], "doubts": ["Some of these results are doubtful; see the notes after them."], "notes_on_the_results": {"doubts": ["Ru(cymene)(chd)* has a ring that lies on the surface, and holds its Ru by only one carbon, so it's well on the way to splitting.", "In rev-vdW-DF2 2 of 7 starts of Ru(cymene)(chd)* didn't stay as they were. The lowest of those became Ru(chd)* + cymene*, 0.55 eV above the given state, which may be short-lived.", "Ru(cymene)(chd)* on the clean face has a ring that lies on the slab, and holds its Ru by only one carbon, so it's well on the way to splitting."]}, "run_times": ["a search for a fragment's layers with the learned potential PET-MAD (170 atoms): 4,888 s on 16 vCPUs (AMD EPYC).", "anneals by molecular dynamics, and relaxations with a learned potential, and not DFT (120 atoms): 128 s on one shared H100.", "relaxations with a learned potential, and not DFT (120 atoms): 1 s on one shared H100.", "rev-vdW-DF2 relaxation of a slab in our DFT code, 5 runs (120 atoms): 167 to 548 s each on 16 vCPUs (AMD EPYC, Intel Xeon).", "rev-vdW-DF2 single point on a slab in our DFT code, with a search for lower electronic states, 4 runs (120 to 159 atoms): 63 to 2,524 s each on 16 vCPUs (AMD EPYC, Intel Xeon).", "a search for a fragment's poses with the learned potential PET-MAD (139 atoms): 2,611 s on 16 vCPUs (AMD EPYC).", "a search for a step's saddles with the learned potential PET-MAD, 4 runs (139 to 159 atoms): 2,346 to 6,440 s each on 16 vCPUs (AMD EPYC, Intel Xeon).", "a search for a fragment's poses among spectators with the learned potential PET-MAD (159 atoms): 2,622 s on 16 vCPUs (AMD EPYC).", "rev-vdW-DF2 search for a saddle and its ends in our DFT code, with the learned potential PET-MAD choosing the steps, 4 runs (159 atoms): 1,893 to 4,690 s each on 16 vCPUs (AMD EPYC, Intel Xeon).", "r²SCAN+rVV10 single point on a slab in our DFT code, with a search for lower electronic states, 2 runs (120 to 159 atoms): 257 to 602 s each on 16 vCPUs (AMD EPYC, Intel Xeon).", "optB88-vdW single point on a slab in our DFT code, with a search for lower electronic states, 2 runs (120 to 159 atoms): 94 to 142 s each on 16 vCPUs (AMD EPYC, Intel Xeon).", "RPBE single point on a slab in our DFT code, with a search for lower electronic states, 2 runs (120 to 159 atoms): 59 to 159 s each on 16 vCPUs (AMD EPYC, Intel Xeon).", "rev-vdW-DF2 force constants of an adsorbate by finite differences in our DFT code, 7 runs (159 atoms): 1,133 to 5,295 s each on 16 vCPUs (Intel Xeon)."]}